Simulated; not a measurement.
{"formula": "Cu2BeSiTe4", "space_group": "I-42m", "property": "point defect", "of": {"defect": "Mg on Cu's site"}, "method": {"name": "HSE06 supercell at one k-point, with the atoms held where r²SCAN+rVV10 left them after a search in PBEsol, and corrected for its size", "program": "VASP 6.6.1, with our DFT code for the band gap and the permittivities, and pydefect 0.10.1 for the correction", "known_error": "Twenty donors' levels were 0.13 eV from measured ones on average, but the eight deeper than 0.1 eV were 0.3 off and the worst 1.2."}, "notes": ["Charges from +1 to −1 were calculated, in a supercell of 48 atoms whose images lie 10.9 Å apart. There, at one mean-value k-point, away from Γ, VASP relaxed eleven defect structures with PBEsol, and then, with r²SCAN+rVV10, the best at each charge that the defect held. A relaxation stops, often at its first step in the second functional, once it is predicted to gain under 4 meV more in the first or 8 meV in the second, and that gain is counted. One that runs out of steps may have up to 50 meV left. The size correction (after Kumagai and Oba) uses a static permittivity of 11.9 to 12.0 by axis.", "Only the nearest neighbours are listed, so longer bonds may be left out.", "The remaining notes are on the crystal's structure and ground state.", "The ground state's two gaps alone don't show whether spin–orbit coupling has inverted the bands.", "r²SCAN+rVV10 puts Cu's and Ag's filled d levels too high, so such a compound's gap is typically 0.6 to 1.1 eV too narrow, and can close.", "With spin–orbit coupling a gap in r²SCAN+rVV10 is usually too narrow, unless the bands are inverted, so it needn't be nearer the real one than the gap without."], "caution": "Some of these results are doubtful; see the notes after them.", "values": {"host_band_gap_eV": 0.82, "stable_charges": [1, 0], "further_charges_may_be_stable": true, "transition_levels": [{"charges": "+1/0", "above_valence_band_eV": null, "below_conduction_band_eV": null}]}, "structure": {"cell": {"a": 5.786, "c": 11.838}, "sites": [["Cu", "4d", 0, 0.5, 0.25], ["Be", "2a", 0, 0, 0], ["Si", "2b", 0, 0, 0.5], ["Te", "8i", 0.244, 0.244, 0.1245]], "relaxed_in": "r²SCAN+rVV10", "starting_structure": "a calculated one, made by putting other elements into a structure from the Materials Project or the Crystallography Open Database and relaxing it with the learned potential PET-OMat"}, "ground_state": {"method": "r²SCAN+rVV10", "program": "our DFT code", "energy_above_hull_meV_per_atom": 33, "magnetic_order": "none"}, "notes_on_the_results": {"notes": ["VASP then ran HSE06 on two of the defect's structures and on the perfect cell, with the atoms held. Those are the states that were stable in r²SCAN or might become so, and the hybrid hasn't tested any other charge. The valence-band top is the perfect cell's highest level, moved by r²SCAN's step from its k-point to the true top, and the gap of 0.8 eV is HSE06's by our DFT code. These values leave out spin–orbit coupling, which narrows the ground state's gap by 0.16 eV.", "As the Fermi level rises through the gap, the defect's charge goes from +1 to 0. (+1/0) isn't settled: at a charge of 0, the search for a trapped electron found only one that has at most a quarter of its orbital on any one atom, and whose depth this method can't give. It isn't known whether the defect can turn negative.", "Counting from the valence-band top, the study from r²SCAN+rVV10's energies, in the same gap, has (+1/0) not settled.", "At a charge of +1, it has 4 Te at 2.69 Å, where Cu had 4 Te at 2.53 Å.", "At a charge of −1 the extra electrons spread widely from each of the search's usual starting structures that settled in PBEsol, whose conduction band lies too low. So four distorted starting structures were relaxed again at a k-point where that band lies 0.06 eV higher. None gave a settled structure with those electrons localised in the gap. A DX centre isn't ruled out.", "These further numbers aren't settled. By HSE06's own states, at +1 and 0, (+1/0) lies 0.10 eV inside the conduction band. The energy of an electron in a wide orbital depends on the cell. At its one k-point, the perfect crystal's lowest empty level lies 0.59 eV above the conduction-band bottom, and the electron gains up to 0.11 eV by exchange with itself."]}, "run_times": {"this_property": ["Our DFT code, r²SCAN single point, 2 runs (8 atoms): 6 s (75 k-points) and 17 s (200 k-points) on 4 vCPUs.", "Our DFT code, r²SCAN single point with band energies, 3 runs (8 atoms): from 8 s (5×5×5 k-mesh, bands at 4 k-points) to 18 s (147 k-points, bands at 71 k-points) on 4 vCPUs, summing to 35 s.", "Our DFT code, HSE06 single point with band energies (8 atoms, 75 k-points, bands at 3 k-points): 89 s on 16 vCPUs (AMD EPYC).", "Our DFT code, HSE06 single point (8 atoms, 75 k-points): 22 s on 16 vCPUs (AMD EPYC).", "Our DFT code, r²SCAN DFPT Γ-point phonons, permittivity and Born charges with their ground state (8 atoms, 200 k-points, further k-points of its own for the field's response): 2.7 min on 4 vCPUs (AMD EPYC 9R45).", "pydefect, finite-size charge corrections, 17 runs: 1 to 2 s each on 4 vCPUs (AMD EPYC), summing to 32 s.", "Its runs, timed or not, include those on the perfect crystal, and the semilocal search for the defect's structures."]}}